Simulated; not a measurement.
{"formula": "SrAu9Zn3", "space_group": "C2/m", "property": "electric field gradients and quadrupole couplings", "method": {"name": "r²SCAN", "program": "dft", "known_error": "These runs use's own PAW data, which differ from the ground state's."}, "notes": ["The gradients are for atoms at rest. Vzz is the tensor's principal value of largest size. A coupling is the size of eQVzz/h, for the isotope's tabulated quadrupole moment Q (Stone, IAEA, INDC(NDS)-0833, 2021). A site's number counts its element's sites in the structure's order.", "Spin–orbit coupling is left out, which can move the gradients at and beside Au. In our tests it moved some heavy elements' by next to nothing, and Bi's in Bi₂Se₃ by over half."], "caution": "Some of these results are doubtful; see the notes after them.", "structure": {"cell": {"a": 5.379, "b": 13.373, "c": 6.93, "beta": 108.67}, "sites": [["Sr", "2a", 0, 0, 0], ["Au", "2c", 0, 0, 0.5], ["Au", "8j", 0.0801, 0.3896, 0.2173], ["Au", "8j", 0.1359, 0.1787, 0.3335], ["Zn", "2d", 0, 0.5, 0.5], ["Zn", "4e", 0.25, 0.25, 0]], "relaxed_in": "r²SCAN", "starting_structure": "a calculated one from the Alexandria database"}, "values": {"sites": {"Sr": {"Vzz_1e21_V_per_m2": -0.6, "asymmetry": 0.35, "isotope": "87Sr", "quadrupole_coupling_size_MHz": 4.42, "highest_NQR_line_MHz": 0.73}, "Au1": {"Vzz_1e21_V_per_m2": 17.6, "asymmetry": 0.05, "Vzz_axis": "at 56° to its shortest bond (to Zn)", "isotope": "197Au", "quadrupole_coupling_size_MHz": 233, "highest_NQR_line_MHz": 116}, "Au2": {"Vzz_1e21_V_per_m2": -11.2, "asymmetry": 0.09, "Vzz_axis": "at 36° to its shortest bond (to Zn)", "isotope": "197Au", "quadrupole_coupling_size_MHz": 149, "highest_NQR_line_MHz": 74.5}, "Au3": {"Vzz_1e21_V_per_m2": 10.9, "asymmetry": 0.89, "Vzz_axis": "towards a neighbouring Au", "isotope": "197Au", "quadrupole_coupling_size_MHz": 144, "highest_NQR_line_MHz": 80.8}, "Zn1": {"Vzz_1e21_V_per_m2": -6.39, "asymmetry": 0.23, "isotope": "67Zn", "quadrupole_coupling_size_MHz": 18.9, "highest_NQR_line_MHz": 5.6}, "Zn2": {"Vzz_1e21_V_per_m2": 3.44, "asymmetry": 0.44, "isotope": "67Zn", "quadrupole_coupling_size_MHz": 10.1, "highest_NQR_line_MHz": 2.94}}}, "ground_state": {"method": "r²SCAN", "program": "dft", "energy_above_hull_meV_per_atom": 0, "magnetic_order": "none"}, "notes_on_the_results": {"notes": ["By Löwdin's projections in the DFT code, Au1's d orbitals hold 9.75 electrons, and dxy + dx²−y² − (dxz + dyz)/2 − dz² is −0.01, with z along the axis of Vzz; Au2's d orbitals hold 9.76 electrons, and dxy + dx²−y² − (dxz + dyz)/2 − dz² is +0.02, with z along the axis of Vzz; Au3's d orbitals hold 9.79 electrons, and dxy + dx²−y² − (dxz + dyz)/2 − dz² is 0.00, with z along the axis of Vzz. These counts move charge from anions to cations, so they compare only between sites with like neighbours, and to about 0.03 electron. A positive imbalance makes Vzz more positive, but uneven p orbitals, which aren't counted, often outweigh it.", "The gradient at Au1, Au2 and Au3 is less sure than the known error says. Those of linear gold(I) were 11 to 38% too small, and those of square-planar gold(III) up to 1.9 mm/s off, most of all where the measured one is near zero.", "At Sr, Zn1 and Zn2, a coarser mesh of k-points may change the gradient by up to a quarter, or by 0.04 × 10²¹ V/m² where it is small.", "Where the asymmetry is near 1, Vzz's sign and axis say little."]}, "run_times": {"this_property": ["r²SCAN single point with electric field gradients (13 atoms, 864 k-points): 71 s on 16 vCPUs (Intel Xeon).", "r²SCAN single point with electric field gradients on a coarser k-mesh as a check (13 atoms, 420 k-points): 57 s on 4 vCPUs (Intel Xeon).", "r²SCAN single point (13 atoms, 420 k-points): 30 s on 16 vCPUs (AMD EPYC).", "Together these used 31 vCPU-minutes."]}}